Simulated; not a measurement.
{"formula": "Y2Ga2Al", "space_group": "Immm", "property": "magnetic ground state among collinear orders", "method": {"name": "r²SCAN", "program": "dft", "known_error": "On metals with no moment on V to Ni or in an f shell in our tests, it told rightly whether a magnet has a net moment or is an antiferromagnet in 4 of 7, gave moments to 7 of 18 that have no magnetic order, and made weak magnets' moments several times too large. Its competing phases and elements may have used any of our builds. Put on one zero, their energies agreed within 0.13 meV per atom in nine of ten, but about one magnetic run in fifty ended in another state."}, "notes": ["The moments are spins alone, and a site's is that within a sphere whose radius is about 0.4 of its atom's shortest bond.", "The polarisation is averaged over about 0.1 eV."], "caution": "Some of these results are doubtful; see the notes after them.", "values": {"magnetic_order": "ferromagnetic", "kind_of_order_is_decided_in_this_method": true, "net_moment_μB_per_formula_unit": 0.55, "magnetisation_T": 0.059, "site_moments_μB": {"Y": 0.1}, "spin_polarisation_at_fermi_level_percent": 1, "list_of_orders": [{"order": "parallel spins", "energy_meV_per_magnetic_atom": 0}, {"order": "no moments", "energy_meV_per_magnetic_atom": 4.2}]}, "structure": {"cell": {"a": 4.105, "b": 5.863, "c": 9.058}, "sites": [["Y", "4i", 0, 0, 0.29], ["Ga", "4g", 0, 0.2774, 0], ["Al", "2b", 0, 0.5, 0.5]], "relaxed_in": "r²SCAN", "starting_structure": "a calculated one from the Alexandria database"}, "ground_state": {"method": "r²SCAN", "program": "dft", "energy_above_hull_meV_per_atom": 53}, "notes_on_the_results": {"notes": ["By their coarse meshes of k-points, the list's energies can be several meV off.", "Another structure of this formula, one from Alexandria in space group P4/mbm, lies 50 meV per atom below the crystal.", "DFT often gives a metal weak moments that the real one lacks, so this one's may not be real.", "This is the lowest state found from seven collinear starts. The list's distances and energies, per Y, are from rougher runs with fewer k-points, on the structure relaxed from parallel spins. With the two compared states relaxed and with the full k-points, the best other state lies 4.1 meV per Y higher."]}}